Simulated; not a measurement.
{"formula": "Ni3OF5", "space_group": "P2/m", "property": "Bader charges", "method": {"name": "r²SCAN+U (U = 2.4 eV on Ni), with Bader's analysis of the density", "program": "our DFT code", "known_error": "In our tests on over 100 crystals, our DFT code's and VASP's mean charges of an element differed by 0.01 e in the median, and by about 0.3 e at most, in perchlorates, where our DFT code's match a calculation with all the electrons."}, "notes": ["A Bader charge is not an oxidation state: in a salt it's usually smaller, and in an alloy it also counts how the atoms share the space.", "Our own script averages the atoms' charges, and gives any maximum of the density on a bond between two like atoms of a non-metal or metalloid to those atoms.", "The remaining notes are on the crystal's structure and ground state.", "In our tests on five chlorides and bromides, the gap in r²SCAN with a U was up to 1.5 eV too narrow. We have tested no fluoride, whose gap may be several eV too narrow.", "r²SCAN+U can choose the wrong magnetic order, or give one to a crystal that really has none."], "structure": {"cell": {"a": 4.651, "b": 3.053, "c": 13.975, "beta": 91.11}, "sites": [["Ni", "1a", 0, 0, 0], ["Ni", "1h", 0.5, 0.5, 0.5], ["Ni", "2m", 0.0089, 0, 0.6692], ["Ni", "2n", 0.4853, 0.5, 0.8287], ["O", "2m", 0.2993, 0, 0.7671], ["F", "2m", 0.3005, 0, 0.1036], ["F", "2m", 0.3031, 0, 0.4321], ["F", "2n", 0.1941, 0.5, 0.5987], ["F", "2n", 0.2003, 0.5, 0.9353], ["F", "2n", 0.2013, 0.5, 0.2694]], "relaxed_in": "r²SCAN+U (U = 2.4 eV on Ni)", "starting_structure": "a calculated one from the Alexandria database"}, "values": {"mean_charges_e": {"Ni": 1.51, "O": -0.77, "F": -0.75}, "mean_basin_volumes_Å3": {"Ni": 8.6, "O": 12.3, "F": 12.2}}, "ground_state": {"method": "r²SCAN+U", "program": "our DFT code", "energy_above_hull_meV_per_atom": 69, "magnetic_order": "ferrimagnetic"}, "run_times": {"this_property": ["Our DFT code, r²SCAN+U single point with Bader charges (18 atoms, 192 k-points, spin-polarised): 67 s on 16 vCPUs (Intel Xeon)."]}}